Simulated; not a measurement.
{"formula": "Ba7H12Br2", "space_group": "P-6", "property": "spin–orbit splittings at the band edges", "method": {"name": "r²SCAN with spin–orbit coupling", "program": "dft", "known_error": "In our tests on 11 semiconductors with no atom heavier than tellurium, r²SCAN's split-off energies were typically 5% under the measured ones (in Carrier and Wei, arXiv:cond-mat/0403409), while its gaps are usually too narrow, and its spin splittings have had only one test against measurement (Sakano et al., arXiv:1205.3005)."}, "notes": ["The bands, and so the gap, were made self-consistent with spin–orbit coupling, with no atom moved.", "The remaining notes are on the crystal's structure and ground state.", "The gap in r²SCAN is typically 20 to 30% too narrow, by our tests."], "structure": {"cell": {"a": 10.719, "c": 4.301}, "sites": [["Ba", "1a", 0, 0, 0], ["Ba", "3j", 0.4082, 0.1022, 0], ["Ba", "3k", 0.1117, 0.7161, 0.5], ["H", "3j", 0.1234, 0.2756, 0], ["H", "3j", 0.425, 0.363, 0], ["H", "3k", 0.0514, 0.4399, 0.5], ["H", "3k", 0.2138, 0.1047, 0.5], ["Br", "1c", "1/3", "2/3", 0], ["Br", "1f", "2/3", "1/3", 0.5]], "relaxed_in": "r²SCAN", "starting_structure": "a calculated one from the Alexandria database"}, "values": {"r²SCAN_gap_without_the_coupling_eV": 3.79, "r²SCAN_gap_with_the_coupling_eV": 3.75, "valence_top_at": "Γ", "conduction_bottom_at": "M", "valence_spin_splitting_meV": 0, "valence_spin_splitting_coefficient_α_eV_Å": "under 0.05", "conduction_spin_splitting_meV": 0, "conduction_spin_splitting_coefficient_α_eV_Å": "under 0.05"}, "ground_state": {"method": "r²SCAN", "program": "dft", "energy_above_hull_meV_per_atom": 0, "magnetic_order": "none"}, "notes_on_the_results": {"notes": ["Without the coupling, neither edge is a threefold level that lies clear of the other bands, so no split-off energy is given.", "Spins at the valence edge: the band's two branches lie within 1 meV of each other. Near Γ they have no splitting that is linear in k, or one with a coefficient under 0.05 eV Å. The fit gives about 0.006, which is too small to be resolved here.", "Spins at the conduction edge: the band's two branches lie within 1 meV of each other. Near M they have no splitting that is linear in k, or one with a coefficient under 0.05 eV Å. The fit gives about 0.010, which is too small to be resolved here."]}, "run_times": {"this_property": ["r²SCAN+SOC single point with band energies (21 atoms, 54 k-points, with a search for the band edges over many further k-points): 34 s on 16 vCPUs (Intel Xeon)."]}}